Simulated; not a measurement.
{"formula": "C6H20Cl2N4O4S", "space_group": "C2/c", "property": "relaxed structure and formation energy", "method": {"name": "r²SCAN+rVV10", "program": "dft", "known_error": "On molecular and organic crystals with hydrogen in our tests, none with a Hubbard U, it put 14 formation energies 0.1 eV per atom below their measured enthalpies, and made volumes 5% too small, on average. Its competing phases and elements may have used any of our builds. Put on one zero, their energies agreed within 0.13 meV per atom in nine of ten, but about one magnetic run in fifty ended in another state."}, "notes": ["The hull is built from a list of measured and predicted phases of these elements, in the same method. Most of those were relaxed by a learned potential and then loosely by DFT, which in a few left the potential's cell as it was.", "The formation energy leaves out zero-point energy, which matters with so much hydrogen, and in our tests those of compounds rich in N–H bonds lay 0.06 to 0.19 eV per atom below their measured enthalpies.", "The cohesive energy is relative to free atoms, and not to free molecules.", "An organic compound can lie far above the hull and still keep, since its bonds change only over high barriers.", "The groups are judged by their atoms' distances, and leave out bonds to metals.", "A label such as C1 counts that element's sites, in the structure's order.", "The formation energy is relative to graphite, H₂ molecules, O₂ molecules, N₂ molecules, orthorhombic S₈ and Cl₂ molecules.", "Our list of phases has no other structure of this formula, so none was compared.", "In a crystal of molecules, the gap in r²SCAN+rVV10 was typically 35 to 45% narrower than by G₀W₀ in our tests."], "structure": {"cell": {"a": 11.586, "b": 17.292, "c": 6.542, "beta": 90.03}, "sites": [["C", "8f", 0.1671, 0.0628, 0.2665], ["C", "8f", 0.176, 0.3691, 0.9127], ["C", "8f", 0.2025, 0.348, 0.5434], ["H", "8f", 0.1077, 0.2021, 0.3396], ["H", "8f", 0.1093, 0.0679, 0.397], ["H", "8f", 0.1203, 0.0595, 0.1225], ["H", "8f", 0.123, 0.42, 0.8896], ["H", "8f", 0.1251, 0.195, 0.0904], ["H", "8f", 0.1239, 0.3167, 0.9089], ["H", "8f", 0.15, 0.2966, 0.5661], ["H", "8f", 0.2231, 0.0128, 0.2839], ["H", "8f", 0.2252, 0.3733, 0.054], ["H", "8f", 0.231, 0.1577, 0.5733], ["O", "8f", 0.0166, 0.211, 0.5677], ["O", "8f", 0.1037, 0.1117, 0.7811], ["N", "8f", 0.1688, 0.2034, 0.2251], ["N", "8f", 0.2387, 0.1349, 0.2574], ["S", "4e", 0, 0.8399, 0.25], ["Cl", "8f", 0.1096, 0.4242, 0.4659]], "relaxed_in": "r²SCAN+rVV10", "before_relaxation": {"source": "a measured one from the Crystallography Open Database", "space_group": "C2/c", "cell": {"a": 11.674, "b": 17.503, "c": 6.616, "beta": 90.27}, "sites": [["C", "8f", 0.1675, 0.0629, 0.2655], ["C", "8f", 0.1786, 0.368, 0.9121], ["C", "8f", 0.2025, 0.3499, 0.5444], ["H", "8f", 0.1125, 0.2087, 0.3154], ["H", "8f", 0.1163, 0.0651, 0.3769], ["H", "8f", 0.1236, 0.0575, 0.1433], ["H", "8f", 0.129, 0.4105, 0.8946], ["H", "8f", 0.13, 0.2076, 0.1202], ["H", "8f", 0.1352, 0.3213, 0.9123], ["H", "8f", 0.1594, 0.3033, 0.5571], ["H", "8f", 0.2169, 0.0193, 0.2817], ["H", "8f", 0.2199, 0.3727, 0.0364], ["H", "8f", 0.2386, 0.1548, 0.5556], ["O", "8f", 0.0144, 0.2101, 0.5689], ["O", "8f", 0.1016, 0.1128, 0.7782], ["N", "8f", 0.1676, 0.202, 0.2316], ["N", "8f", 0.2383, 0.1343, 0.2586], ["S", "4e", 0, 0.8396, 0.25], ["Cl", "8f", 0.1089, 0.4254, 0.4728]]}}, "values": {"formation_energy_eV_per_atom": -0.359, "energy_above_hull_meV_per_atom": 286, "cohesive_energy_eV_per_atom": 3.85, "band_gap_eV": 4.44, "gap_is_direct": false, "least_direct_gap_eV": 4.46, "density_g_per_cm3": 1.6, "volume_Å3_per_atom": 8.86, "magnetic_order": "none", "covalent_groups_of_non_metals_per_formula_unit": {"C3H10ClN2": 2, "SO4": 1}, "dimensions_of_bonding": 0, "is_polar": false, "nearest_neighbours_Å": {"H–N": 1.03, "C–H": 1.08, "N–N": 1.45, "O–S": 1.48, "C–Cl": 1.78}, "neighbours": {"C1 and C2": "3 H at 1.08 to 1.09 Å and 1 N at 1.49 to 1.50 Å", "C3": "2 H at 1.09 Å (115° apart), 1 N at 1.50 Å and 1 Cl at 1.78 Å (N–C–Cl 112°)", "H1 and H5": "1 N at 1.03 Å, facing 1 O at 1.83 to 1.96 Å (N–H···O 148 to 170°)", "H2, H3, H4, H6, H7, H8, H9 and H10": "1 C at 1.08 to 1.09 Å", "O1 and O2": "1 S at 1.48 to 1.50 Å", "N1": "2 H at 1.03 Å (106° apart) and 1 N at 1.45 Å", "N2": "1 N at 1.45 Å and 3 C (1 at 1.49 and 2 at 1.50 Å)", "S": "4 O (2 at 1.48 and 2 at 1.50 Å)", "Cl": "1 C at 1.78 Å"}, "lowest_mixture_of_other_formulas": [{"formula": "NH4Cl", "space_group": "P-43m", "share_of_atoms": 0.324, "formation_energy_eV_per_atom": -0.706, "structure_is_from": "the Materials Project"}, {"formula": "(NH4)2CO3·H2O", "space_group": "Pnma", "share_of_atoms": 0.306, "formation_energy_eV_per_atom": -0.855, "structure_is_from": "OQMD"}, {"formula": "C", "share_of_atoms": 0.144}, {"formula": "H2O", "space_group": "R-3", "share_of_atoms": 0.108, "formation_energy_eV_per_atom": -1.067, "structure_is_from": "the Materials Project"}, {"formula": "(NH4)2S5", "space_group": "P2_1/c", "share_of_atoms": 0.068, "formation_energy_eV_per_atom": -0.3, "structure_is_from": "the Materials Project"}, {"formula": "(NH4)2S", "space_group": "Fm-3m", "share_of_atoms": 0.05, "formation_energy_eV_per_atom": -0.377, "structure_is_from": "OQMD"}], "energy_above_that_mixture_meV_per_atom": 286}, "measured": ["Measured at 110 K: a = 11.674 Å, b = 17.503 Å, c = 6.616 Å and β = 90.27° (RSC Advances, 2012; COD 7238571). The relaxed volume is 3.0% smaller. In the measured cell, the relaxed fractional coordinates put every atom but H within 0.06 Å of its measured place, and every H within 0.31 Å. A measured place of H is often rough, above all where it was found with X-rays, which hardly see H and put it too near the atom that it is bonded to.", "Measured: volume 9.13 Å³/atom (110 K, diffraction)."], "notes_on_the_results": {"notes": ["DFT reaches this structure both by itself and after a learned potential has taken the relaxation's first steps. No distortion of lower symmetry was looked for, except any that an order of spins or orbitals brings, so the crystal may be unstable against one.", "The strongest bonds, judged by their lengths, form separate C₃H₁₀N₂Cl and SO₄ groups, and the shortest contact between those is H–O at 1.83 Å. Between atoms other than H it is O–N at 2.86 Å.", "No moments survive from a start with parallel spins.", "The band gap is indirect, from the zone-boundary point k = (0, 0, 0.5) to Γ. The least direct gap lies at Γ. Here k is in the reciprocal axes of the conventional cell."]}, "run_times": {"relaxation_and_ground_state": ["The learned potential PET-MAD, first guess at the structure, which DFT may not use (74 atoms): 47 s on 4 vCPUs (AMD EPYC).", "r²SCAN+rVV10 single point, 2 runs (74 atoms, 16 k-points, spin-polarised): 8 to 20 s each on 16 vCPUs.", "r²SCAN+rVV10 relaxation, 4 runs (74 atoms): from 10 s (12 k-points, 3 steps) to 28 s (72 k-points, 2 steps) on 16 vCPUs, summing to 76 s.", "r²SCAN+rVV10 single point with band energies, 2 runs (74 atoms, 16 k-points): 17 s (bands at 20 k-points) and 46 s (bands at 43 k-points) on 16 vCPUs (Intel Xeon).", "Together these used 48 vCPU-minutes."]}}